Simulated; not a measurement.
{"formula": "URu2Si2", "space_group": "I4/mmm", "property": "optical response and colour of a metal", "method": {"name": "r²SCAN", "program": "dft", "known_error": "In our tests on 21 metals, its reflectance near 633 nm missed the measured one by 4 percentage points in the median, but by 19 to 28 in copper, TiN and AuAl₂, and in an earlier test by 38 in VN."}, "notes": ["The spectrum is that of independent particles, without local fields or spin–orbit coupling. The free electrons' damping isn't calculated, but taken as 0.1 eV. The transitions between bands are smeared by 0.1 eV, and their lifetimes, which would smooth peaks and dips, are left out.", "A reflectance is a flat surface's at normal incidence, and the colour is that of its mirror reflection in daylight. They and ε are means over polarisations. The film is free-standing and has that mean ε, and the sunlight is AM1.5G. The sphere is far smaller than the wavelength, and a value for a range is a mean over photon energy.", "These are the figures of the magnetic order that is given, and can change much with that order. The plasma energy and colour can be far off if the moments are false. Correlation, which makes the electrons of a narrow f band heavier, is left out, so the real plasma energies are probably lower. r²SCAN misplaces the f levels of uranium, so the transitions from or to them are unreliable.", "The lowest plasmon is taken as the first energy at which ε₁ rises through zero with an ε₂ under 2, or under 5 if that zero is sharp. The strongest peak of energy loss can lie far higher. Over 8 eV ε₁ often grazes zero, so the plasmon can be many eV wide, and another zero could have counted. Its energy hasn't been tested against measurement.", "The remaining notes are on the crystal's structure and ground state.", "A partly filled 5f shell has several states in r²SCAN, and a calculation can end in one that is up to 0.1 eV per atom above the lowest, with another gap and another ranking of the magnetic orders. In our tests, r²SCAN's volumes for metals with moments on uranium ran from 4% too small to 7% too large.", "DFT can miss strong correlation in the 5f bands of uranium, so the real states at the Fermi level may be quite different.", "r²SCAN can give a metal moments that are too large, or that the real one lacks, and can choose the wrong order."], "caution": "The crystal's structure or ground state is in some doubt; see the notes after the results.", "structure": {"cell": {"a": 4.165, "c": 9.554}, "sites": [["U", "2a", 0, 0, 0], ["Ru", "4d", 0, 0.5, 0.25], ["Si", "4e", 0, 0, 0.3702]], "relaxed_in": "r²SCAN", "starting_structure": "a measured one from the Crystallography Open Database"}, "values": {"unscreened_plasma_energy_of_free_electrons_eV": 3.59, "least_unscreened_plasma_energy_over_polarisations_eV": 3.15, "polarisation_of_plasmon_and_onset": "along c", "lowest_plasmon_eV": 17.22, "interband_onset_eV": null, "reflectance_percent": {"450 nm": 48, "550 nm": 53, "633 nm": 49, "650 nm": 49}, "permittivity_at_633_nm": {"ε1": 7.7, "ε2": 19}, "interband_ε2": {"0.5 eV": 30, "0.75 eV": 31, "1 eV": 28, "1.25 eV": 26, "1.5 eV": 21, "2 eV": 19, "3 eV": 14, "5 eV": 9.5}, "colour_CIELAB": {"L*": 77, "a*": -3, "b*": 4, "C*": 4}, "sunlight_absorbed_by_an_opaque_piece_percent": 48, "daylight_through_a_10_nm_film_percent": 22, "width_of_hyperbolic_range_eV": 0.0, "absorption_of_a_small_sphere_in_water_um2_per_um3": {"400 to 700 nm": 14, "700 to 1350 nm": 5.1}, "mean_interband_ε2_from_800_to_2500_nm": 27}, "ground_state": {"method": "r²SCAN", "program": "dft", "energy_above_hull_meV_per_atom": 0, "magnetic_order": "ferromagnetic", "kind_of_order_is_decided_in_this_method": false}, "notes_on_the_results": {"notes": ["The free electrons' plasma energy is 3.59 eV (3.1 across c and 4.4 along c). The plasmon is given for light polarised along c, where the crystal conducts best. That polarisation's ε₁ first rises through zero at 0.79 eV, but with an ε₂ of 28 that is too damped to count as a plasmon. The lowest zero that is sharp, or has little loss, is the plasmon at 17.22 eV.", "Up to 8 eV, the mean ε₂ of the transitions between bands has a local peak of 32 at 0.6 eV. For light polarised along c, the ε₂ of the transitions between bands is already over 1 at 0.3 eV, the lowest energy that is looked at, so no onset is given. A clear window, in which it stays under 1 just above the plasmon, is looked for only where the plasmon lies under 5 eV.", "At 633 nm, depending on the polarisation, it reflects 48% across c and 52% along c, a contrast of 4 points.", "The absorption of a small sphere of it in water has no strong, clear peak between 0.5 and 5 eV, but rises to 40 μm² per μm³ by 5 eV. The sphere's plasmon needs ε₁ near −3.5 and a small ε₂.", "From 3.38 eV to 3.94 eV, ε₁ is negative for one polarisation and positive for another, and that is the widest of several such stretches. But to count as hyperbolic it has to be larger in size than ε₂ in both, and no such range is 0.05 eV wide. Within that stretch it comes nearest at 3.72 eV, where ε is −1.7 + 10i across c and 3.9 + 8.5i along c.", "The remaining notes are on the crystal's structure and ground state.", "The ground state's moments on uranium are the spins alone, without the orbital moments that spin–orbit coupling brings. The real moments on uranium, and their order, may be quite different, and in many such metals they vanish.", "The magnetic order is undecided, since the lowest states are too close to rank with confidence."]}, "run_times": {"this_property": ["r²SCAN single point with independent-particle optics (5 atoms, 1,152 k-points, 48 empty bands, spin-polarised): 17 min on 4 vCPUs (AMD EPYC)."]}}